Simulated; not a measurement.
{"formula": "Rb3FeS3", "space_group": "Cmce", "property": "altermagnetism and spin splitting", "method": {"name": "r²SCAN+rVV10", "program": "dft", "known_error": "Its classing of a given order agreed with a second analysis for all 137 antiferromagnets in our tests, so it is as sure as the calculated order and structure."}, "notes": ["The remaining notes are on the crystal's structure and ground state.", "Without a U, the gap in r²SCAN+rVV10 of a compound with moments on an open d shell can be several times too narrow.", "r²SCAN+rVV10 can choose the wrong magnetic order, or give one to a crystal that really has none."], "structure": {"cell": {"a": 18.753, "b": 6.902, "c": 12.905}, "sites": [["Rb", "8f", 0, 0.1318, 0.1835], ["Rb", "16g", 0.1774, 0.1479, 0.8745], ["Fe", "8d", 0.4215, 0, 0], ["S", "8f", 0, 0.2199, 0.4326], ["S", "16g", 0.1465, 0.142, 0.6217]], "relaxed_in": "r²SCAN+rVV10", "starting_structure": "a calculated one from the Materials Project"}, "values": {"is_altermagnet": false, "largest_spin_moment_within_a_sphere_μB": 3.5, "best_other_order_less_best_altermagnet_meV_per_magnetic_atom": -143}, "ground_state": {"method": "r²SCAN+rVV10", "program": "dft", "energy_above_hull_meV_per_atom": 0, "magnetic_order": "antiferromagnetic"}, "notes_on_the_results": {"notes": ["In the calculated order, spins are opposed in all of the Fe–Fe pairs at 2.94 Å. The real crystal's pattern can be another.", "It isn't an altermagnet, since a translation takes one spin's atoms to the other's, which makes the two spins' bands the same at every k-point. Of the orders that were searched, the best altermagnet lies 143 meV per Fe higher. That compares the best order of each sort on the structure and k-points of the search's rougher runs, and so leaves out what each gains by relaxing."]}}